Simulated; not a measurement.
{"formula": "NaCuTe", "space_group": "P4/nmm", "property": "spin–orbit splittings at the band edges", "method": {"name": "r²SCAN with spin–orbit coupling", "program": "dft", "known_error": "In our tests on 11 semiconductors with no atom heavier than tellurium, r²SCAN's split-off energies were typically 5% under the measured ones (in Carrier and Wei, arXiv:cond-mat/0403409), while its gaps are usually too narrow, and its spin splittings have had only one test against measurement (Sakano et al., arXiv:1205.3005)."}, "notes": ["The bands, and so the gap, were made self-consistent with spin–orbit coupling, with no atom moved.", "The crystal has an inversion, which with time reversal keeps every level twofold, so no band's spins are split.", "The remaining notes are on the crystal's structure and ground state.", "A real form can lie above another if it is made at high pressure or temperature. DFT can also misrank two forms, as r²SCAN puts rutile above anatase, and hcp Co above bcc.", "r²SCAN puts Cu's and Ag's filled d levels too high, so such a compound's gap is typically 0.6 to 1.1 eV too narrow, and can close.", "With spin–orbit coupling a gap in r²SCAN is usually too narrow, so it needn't be nearer the real one than the gap without."], "caution": "Some of these results are doubtful; see the notes after them.", "structure": {"origin_choice": 2, "cell": {"a": 4.361, "c": 7.106}, "sites": [["Na", "2c", 0.25, 0.25, 0.3261], ["Cu", "2a", 0.75, 0.25, 0], ["Te", "2c", 0.25, 0.25, 0.7781]], "relaxed_in": "r²SCAN", "starting_structure": "a measured one from the Crystallography Open Database"}, "values": {"r²SCAN_gap_without_the_coupling_eV": 1.23, "r²SCAN_gap_with_the_coupling_eV": 1.07, "valence_top_at": "Γ", "conduction_bottom_at": "Γ", "valence_spin_splitting_meV": 0, "valence_spin_splitting_coefficient_α_eV_Å": 0, "conduction_spin_splitting_meV": 0, "conduction_spin_splitting_coefficient_α_eV_Å": 0}, "ground_state": {"method": "r²SCAN", "program": "dft", "energy_above_hull_meV_per_atom": 34, "magnetic_order": "none"}, "notes_on_the_results": {"notes": ["Without the coupling, the valence edge at Γ has three levels within 444 meV. With it, the second pair of levels there lies 195 meV lower than the first, and the third 740 meV lower. The closest fit to one threefold level has a split-off energy of 494 meV. That doesn't count as a value, since levels so far apart may be unrelated, and fit by chance.", "Without the coupling, the conduction edge isn't a threefold level that lies clear of the other bands, so it gets no split-off energy.", "The remaining notes are on the crystal's structure and ground state.", "Another structure of this formula, one built by analogy with a form of KCuTe, in space group P6_3/mmc, lies 16 meV per atom below the crystal."]}, "run_times": {"this_property": ["r²SCAN+SOC single point with band energies (6 atoms, 64 k-points, with a search for the band edges over many further k-points): 7 s on 16 vCPUs (AMD EPYC)."]}}